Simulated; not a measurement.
{"formula": "Ni6InAl", "space_group": "P4/mmm", "property": "orbital make-up of the electronic states", "method": {"name": "r²SCAN, with Löwdin's projections of the states", "program": "our DFT code", "known_error": "In our tests on 61 crystals, our DFT code and VASP agreed within 0.05 eV on a centre and 1 point on a share nine times in ten, but another choice of orbitals often changes a share by 10 to 60% of itself, and typically moves a centre by 0.1 eV, or by 0.3 for an early metal's d and 0.7 for a metal's p."}, "notes": ["Our DFT code projects the states on free atoms' orbitals, made orthogonal by Löwdin's method, and our own script averages over energy, so counts and shares are approximate.", "A shell's centre is the mean energy of the middle 80% of its filled states, over all its element's atoms, and its marks are the means around their 10% and 90% points. Its count includes its share of the bonds, so a formally empty shell has one too.", "Energies are from the Fermi level, and states are counted down to −12 eV, or −17 for In 5s, In 5p and Al 3p. A shell may have gaps between its marks, so its centre is a mean and needn't be a level. Weight in a distant band can pull a mark far out, and the centre too.", "Densities of states are of both spins, and are converged to about 5%, except beside narrow peaks and in dips. Those at the Fermi level are averaged over about 0.1 eV, so beside a steep edge they take in its tail.", "The rest of the states lies in shells that aren't named, such as most elements' outer s, or in no orbital, as between the atoms. Most metals' empty p shells aren't projected on, so their neighbours' counts and shares take in part of that weight.", "These states are calculated without spin–orbit coupling, which would split In 5p.", "The remaining notes are on the crystal's structure and ground state.", "r²SCAN can give a metal moments that are too large, or that the real one lacks, and can choose the wrong order."], "structure": {"cell": {"a": 3.621, "c": 7.203}, "sites": [["Ni", "1a", 0, 0, 0], ["Ni", "1b", 0, 0, 0.5], ["Ni", "4i", 0, 0.5, 0.2657], ["In", "1c", 0.5, 0.5, 0], ["Al", "1d", 0.5, 0.5, 0.5]], "relaxed_in": "r²SCAN", "starting_structure": "a calculated one from the Alexandria database"}, "values": {"filled_shells": {"Ni 3d": {"electrons_per_atom": 8.9, "centre_eV": -1.89, "lower_mark_eV": -3.6, "upper_mark_eV": -0.7}, "In 5s": {"electrons_per_atom": 1.3, "centre_eV": -6.67, "lower_mark_eV": -9.3, "upper_mark_eV": -2.0}, "In 5p": {"electrons_per_atom": 2.4, "centre_eV": -4.11, "lower_mark_eV": -7.4, "upper_mark_eV": -1.7}, "Al 3p": {"electrons_per_atom": 2.4, "centre_eV": -4.29, "lower_mark_eV": -7.2, "upper_mark_eV": -1.8}}, "states_at_the_fermi_level_per_eV_per_atom": 0.56, "mean_states_per_eV_per_atom_in_ranges_from_the_fermi_level": {"−1.5 to 0 eV": 2.04, "−0.3 to 0 eV": 0.59, "0 to 0.3 eV": 0.66, "0 to 1.5 eV": 0.44}, "shares_at_the_fermi_level_percent": {"Ni 3d": 81, "In 5p": 3, "Al 3p": 3, "In 5s": 3, "the rest": 11}, "states_at_the_fermi_level_per_eV_per_atom_of_its_element": {"Ni 3d": 0.6, "In 5s": 0.12, "In 5p": 0.14, "Al 3p": 0.13}}, "ground_state": {"method": "r²SCAN", "program": "our DFT code", "energy_above_hull_meV_per_atom": 41, "magnetic_order": "ferromagnetic"}, "notes_on_the_results": {"notes": ["Within 1.5 eV of the Fermi level the density of states, per eV and atom and averaged over about 0.1 eV, is highest (3.19) at −1.15 eV. It stays above half of that from −1.88 to −0.53 eV, which reaches beyond those 1.5 eV. Within 1.5 eV of the Fermi level it is lowest (0.28) at +0.75 eV."]}, "run_times": {"this_property": ["Our DFT code, r²SCAN single point with density of states (8 atoms, 500 k-points, 2,916-point k-mesh for the density of states, spin-polarised): 39 s on 16 vCPUs (AMD EPYC)."]}}